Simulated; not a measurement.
{"formula": "VO2", "space_group": "P-1", "property": "band gap and magnetic moments under pressure", "method": {"name": "r²SCAN+U (U = 1 eV on V), from cells of slightly less and more volume with the shape and atoms relaxed, at 0 K", "program": "dft", "known_error": "In our tests of r²SCAN on nine mostly stiff crystals without moments, the gap's dE/d ln V was on average 1.0 eV from the measured one and its dE/dP 7 meV per GPa, though a soft crystal's error per GPa can be many times that, and those tests say nothing of a magnet's slopes."}, "notes": ["The remaining notes are on the crystal's structure and ground state.", "r²SCAN+U can choose the wrong magnetic order, or give one to a crystal that really has none.", "A U can give moments to a compound with one d electron that really has none, as it does the metal SrVO₃, and VO₂, whose ions really pair."], "caution": "Some of these results are doubtful; see the notes after them.", "structure": {"cell": {"a": 5.208, "b": 5.362, "c": 7.161, "alpha": 81.48, "beta": 69.97, "gamma": 63.04}, "sites": [["V", "1a", 0, 0, 0], ["V", "2i", 0.2098, 0.5049, 0.6192], ["V", "2i", 0.4094, 0.0164, 0.2268], ["O", "2i", 0.0603, 0.7401, 0.8109], ["O", "2i", 0.1911, 0.1804, 0.777], ["O", "2i", 0.2229, 0.2995, 0.3925], ["O", "2i", 0.3792, 0.7168, 0.4096], ["O", "2i", 0.3921, 0.8261, 0.0184]], "relaxed_in": "r²SCAN+U (U = 1 eV on V)", "starting_structure": "a calculated one from the Alexandria database"}, "values": {"gap_slope_with_pressure_meV_per_GPa": null, "gap_slope_with_log_volume_eV": null, "least_direct_gap_slope_with_log_volume_eV": null, "log_moment_slope_with_log_volume": 0.49, "hydrostatic_bulk_modulus_GPa": 118}, "measured": ["Measured on VO2 (monoclinic M1, P21/c): bulk modulus 213 GPa (300 K, high-pressure powder XRD)."], "ground_state": {"method": "r²SCAN+U", "program": "dft", "energy_above_hull_meV_per_atom": 51, "band_gap_eV": 0.65, "magnetic_order": "ferromagnetic"}, "notes_on_the_results": {"notes": ["With 2% less and more volume (steps of 0.02 in ln V), and the shape and atoms relaxed, in the same magnetic order, the pressure changes by +2.64 and −2.09 GPa, which is a bulk modulus of 118 GPa. Each 1% of volume changes a by 0.53%, b by 0.25% and c by 0.19%, and the angles too.", "The r²SCAN+U gap changes by −8 meV when squeezed and by +20 meV when stretched. Those make no single slope. The squeezed side alone gives a dE/d ln V of 0.38 eV and the stretched side 1.00, and neither counts as a result.", "The least direct gap changes by −8 meV when squeezed and by +20 meV when stretched. Those make no single slope. The squeezed side alone gives a dE/d ln V of 0.38 eV and the stretched side 1.00, and neither counts as a result.", "The integral of the spin density's size, which is 0.41 μB per atom, changes by −0.98% when squeezed and by +0.99% when stretched, so d ln m/d ln V is 0.49. The net moment doesn't change.", "The remaining notes are on the crystal's structure and ground state.", "The crystal lies 51 meV per atom above another structure of this formula, one from our own calculations in space group P2_1/c.", "Another structure of this formula, a measured one (COD 3000344) in space group P2_1/c, lies 42 meV per atom below the crystal."]}, "run_times": {"this_property": ["r²SCAN+U relaxation in a fixed cell, 9 runs (15 atoms, 245 k-points, spin-polarised): from 40 s (1 step) to 4.7 min (7 steps) on 16 vCPUs, summing to 18 min.", "r²SCAN+U single point with band energies, 3 runs (15 atoms, 245 k-points, bands at 92 k-points, spin-polarised): 14 to 19 s each on 16 vCPUs (AMD EPYC), summing to 49 s.", "Together these used 4.9 vCPU-hours."]}}